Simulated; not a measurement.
{"formula": "KNiScCl6", "space_group": "P312", "property": "electric field gradients and quadrupole couplings", "method": {"name": "r²SCAN+U+rVV10 (U = 2.4 eV on Ni)", "program": "our DFT code", "known_error": "In our tests on 74 crystals, none a known magnet or with a U, 83 quadrupole couplings lay typically 10% from the measured ones, but small ones can be far off, and in four salts with nearly degenerate d orbitals Fe's Mössbauer splittings were mostly 1.6 to 3 times too large."}, "notes": ["The gradients are for atoms at rest. Vzz is the tensor's principal value of largest size. A coupling is the size of eQVzz/h, for the isotope's tabulated quadrupole moment Q (Stone, IAEA, INDC(NDS)-0833, 2021).", "The gradient at Ni is less sure than the known error says. In our repeats of gradients over 0.3 × 10²¹ V/m² that passed our other checks, our DFT code's and VASP's sizes differed by over a quarter at 17 of 48 sites of Ni and 12 of 44 of Ir, against 4% of all others.", "The gradients are those of the magnetic state, whose order, uneven filling of the orbitals or slight distortion can give a site a gradient or an asymmetry that the structure's symmetry forbids. Where it makes a site's atoms differ, the largest is given. An NQR line leaves out the hyperfine field of that order, which would split it.", "The remaining notes are on the crystal's structure and ground state.", "In our tests on five chlorides and bromides, the gap in r²SCAN with a U was up to 1.5 eV too narrow.", "r²SCAN+U+rVV10 can choose the wrong magnetic order, or give one to a crystal that really has none."], "caution": "The crystal's structure or ground state is in some doubt; see the notes after the results.", "values": {"sites": {"K": {"Vzz_1e21_V_per_m2": -1.11, "asymmetry": 0.0, "isotope": "39K", "quadrupole_coupling_size_MHz": 1.62, "highest_NQR_line_MHz": 0.809}, "Ni": {"Vzz_1e21_V_per_m2": 0.095, "asymmetry": 0.0, "isotope": "61Ni", "quadrupole_coupling_size_MHz": 0.373, "highest_NQR_line_MHz": 0.186}, "Sc": {"Vzz_1e21_V_per_m2": 0.35, "asymmetry": 0.0, "isotope": "45Sc", "quadrupole_coupling_size_MHz": 1.87, "highest_NQR_line_MHz": 0.4}, "Cl": {"Vzz_1e21_V_per_m2": -6.95, "asymmetry": 0.6, "Vzz_axis": "at 89° to its shortest bond (to Ni)", "isotope": "35Cl", "quadrupole_coupling_size_MHz": 13.7, "highest_NQR_line_MHz": 7.27}}}, "structure": {"cell": {"a": 6.343, "c": 6.8}, "sites": [["K", "1a", 0, 0, 0], ["Ni", "1d", "1/3", "2/3", 0.5], ["Sc", "1f", "2/3", "1/3", 0.5], ["Cl", "6l", 0.0085, 0.3721, 0.7058]], "relaxed_in": "r²SCAN+U+rVV10 (U = 2.4 eV on Ni)", "starting_structure": "a calculated one from the Alexandria database"}, "ground_state": {"method": "r²SCAN+U+rVV10", "program": "our DFT code", "energy_above_hull_meV_per_atom": 18, "magnetic_order": "ferromagnetic", "kind_of_order_is_decided_in_this_method": false}, "notes_on_the_results": {"notes": ["By Löwdin's projections, Cl's p orbital along the axis of Vzz holds 1.93 electrons, and the two across it 1.82 each on average. These counts move charge from anions to cations, so they compare only between sites with like neighbours, and to about 0.03 electron. In our tests an imbalance of under 0.2 electron followed the gradient poorly.", "The remaining notes are on the crystal's structure and ground state.", "The magnetic order is undecided, since the lowest states are too close to rank with confidence."]}, "run_times": {"this_property": ["Our DFT code, r²SCAN+U+rVV10 single point with electric field gradients (9 atoms, 192 k-points, spin-polarised): 60 s on 4 vCPUs (Intel Xeon).", "Our DFT code, r²SCAN+U+rVV10 single point (9 atoms, 192 k-points, spin-polarised): 72 s on 4 vCPUs (Intel Xeon).", "Together these used 8.8 vCPU-minutes."]}}